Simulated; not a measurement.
{"formula": "Cu3AuS2", "space_group": "R-3m", "property": "Mössbauer parameters", "of": {"nucleus": "197Au"}, "method": {"name": "r²SCAN", "program": "dft", "known_error": "Those of linear gold(I) were 11 to 38% too small, and those of square-planar gold(III) up to 1.9 mm/s off, most of all where the measured one is near zero."}, "notes": ["Spin–orbit coupling is left out, which can move the gradients at and beside Au. In our tests it moved some heavy elements' by next to nothing, and Bi's in Bi₂Se₃ by over half.", "The remaining notes are on the crystal's structure and ground state.", "r²SCAN puts Cu's and Ag's filled d levels too high, so such a compound's gap is typically 0.6 to 1.1 eV too narrow, and can close.", "With spin–orbit coupling a gap in r²SCAN is usually too narrow, so it needn't be nearer the real one than the gap without."], "structure": {"cell": {"a": 6.947, "c": 8.984}, "sites": [["Cu", "9d", 0.5, 0, 0.5], ["Au", "3b", 0, 0, 0.5], ["S", "6c", 0, 0, 0.244]], "relaxed_in": "r²SCAN", "starting_structure": "a calculated one from the Alexandria database"}, "values": {"sites": {"Au": {"isomer_shift_mm_per_s": null, "quadrupole_splitting_mm_per_s": -5.29, "Vzz_1e21_V_per_m2": -49.9, "asymmetry": 0, "Vzz_axis": "along c (towards a neighbouring S)"}}}, "ground_state": {"method": "r²SCAN", "program": "dft", "energy_above_hull_meV_per_atom": 99, "magnetic_order": "none"}, "notes_on_the_results": {"notes": ["The parameters are for atoms at rest. Velocities are for the γ ray of 77.3 keV. The splitting has the sign of eQVzz, for the ground level's tabulated quadrupole moment Q of +547 mb (Stone, IAEA, INDC(NDS)-0833, 2021).", "At Au the isomer shift comes out as +2.29 mm/s.", "By Löwdin's projections in the DFT code, Au's d orbitals hold 9.70 electrons, and dxy + dx²−y² − (dxz + dyz)/2 − dz² is +0.24, with z along the axis of Vzz. These counts move charge from anions to cations, so they compare only between sites with like neighbours, and to about 0.03 electron. A positive imbalance makes Vzz more positive, but uneven p orbitals, which aren't counted, often outweigh it.", "The isomer shift is against a source in Pt, from the density at the nucleus by a straight line that is fitted to the measured shifts of 12 sites. It misses those by nearly a fifth of their range, so the shift isn't given as a value.", "The remaining notes are on the crystal's structure and ground state.", "Another structure of this formula, one built by analogy in space group R32, lies 33 meV per atom below the crystal."]}, "run_times": {"this_property": ["r²SCAN single point with electric field gradients (6 atoms, 500 k-points): 15 s on 4 vCPUs (Intel Xeon).", "r²SCAN single point (6 atoms, 500 k-points): 11 s on 4 vCPUs (AMD EPYC).", "Together these used 1.7 vCPU-minutes."]}}